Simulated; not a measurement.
{"formula": "Hf2Rh3In", "space_group": "P4/mmm", "property": "Bader charges", "method": {"name": "r²SCAN, with Bader's analysis of the density", "program": "our DFT code", "known_error": "In our tests on over 100 crystals, our DFT code's and VASP's mean charges of an element differed by 0.01 e in the median, and by about 0.3 e at most, in perchlorates, where our DFT code's match a calculation with all the electrons."}, "notes": ["Sites are numbered by element in the order of the structure's list, and are given only where an element's atoms differ by 0.05 e or more.", "A Bader charge is not an oxidation state: in a salt it's usually smaller, and in an alloy it also counts how the atoms share the space.", "Our own script averages the atoms' charges, and gives any maximum of the density on a bond between two like atoms of a non-metal or metalloid to those atoms.", "Electrons between the atoms, as in an electride, count as an atom's unless the density has a maximum there.", "The values leave out spin–orbit coupling."], "values": {"mean_charges_e": {"Hf": 1.71, "Rh": -1.29, "In": 0.46}, "charges_of_unlike_sites_e": {"Rh1": -1.53, "Rh2": -1.18}, "mean_basin_volumes_Å3": {"Hf": 12.8, "Rh": 20.1, "In": 16.4}}, "structure": {"cell": {"a": 3.319, "c": 9.299}, "sites": [["Hf", "2g", 0, 0, 0.1717], ["Rh", "1c", 0.5, 0.5, 0], ["Rh", "2h", 0.5, 0.5, 0.3268], ["In", "1b", 0, 0, 0.5]], "relaxed_in": "r²SCAN", "starting_structure": "a calculated one from the Alexandria database"}, "ground_state": {"method": "r²SCAN", "program": "our DFT code", "energy_above_hull_meV_per_atom": 60, "magnetic_order": "none"}, "run_times": {"this_property": ["Our DFT code, r²SCAN single point with Bader charges (6 atoms, 864 k-points): 25 s on 4 vCPUs (Intel Xeon)."]}}